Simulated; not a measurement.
{"formula": "Dy2O3", "space_group": "P-3m1", "property": "dielectric response", "method": {"name": "r²SCAN perturbation theory, at 0 K", "program": "our DFT code", "known_error": "In our tests against measurements, in r²SCAN, electronic permittivities of main-group and closed-shell compounds were typically 4% too high (65 crystals), and static ones under 20 were 4% off (85, mostly measured at room temperature); in oxides with 4f in the core, three electronic ones were within 7% and four static ones under 30 were 1 to 22% off."}, "notes": ["The indices and the reflectance, at normal incidence, hold well below the gap and above the vibrations, and the polarisability is by Clausius and Mossotti's relation. A single permittivity is a mean over directions, and the single index and the reflectance follow from the mean electronic permittivity. The principal indices are listed lowest first, and the birefringence is their spread.", "Tensors have x along a and y in the plane of a and b, and a Born tensor is that of the atom at its site's listed position, with a row for each direction of the field. An element's sites are numbered in the structure's order.", "The listed frequencies are harmonic, at Γ and transverse, with each degenerate set given once. Stability away from Γ wasn't calculated.", "The remaining notes are on the crystal's structure and ground state.", "Dy is calculated as trivalent, with its 4f electrons held in the core, so their moment and levels are left out. Its PAW file is pslibrary's, regenerated with an added f projector that was set by agreement with VASP.", "The gap in r²SCAN is usually too narrow, but the 4f levels that are left out, above all Pr's and Tb's, can really lie inside a wide gap, and make the real one narrower still."], "caution": "The crystal's structure or ground state is in some doubt; see the notes after the results.", "structure": {"cell": {"a": 3.656, "c": 5.808}, "sites": [["Dy", "2d", "1/3", "2/3", 0.2491], ["O", "1a", 0, 0, 0], ["O", "2d", "1/3", "2/3", 0.6459]], "relaxed_in": "r²SCAN", "starting_structure": "a calculated one from the Open Quantum Materials Database"}, "values": {"static_permittivity": 18.7, "electronic_permittivity": 4.17, "ionic_permittivity": 14.5, "refractive_index": 2.04, "principal_refractive_indices": [2.014, 2.055, 2.055], "birefringence": 0.041, "reflectance_below_the_gap": 0.117, "electronic_polarisability_Å3_per_formula_unit": 8.24, "static_permittivity_tensor": [[18.8, 0, 0], [0, 18.8, 0], [0, 0, 18.4]], "electronic_permittivity_tensor": [[4.22, 0, 0], [0, 4.22, 0], [0, 0, 4.06]], "born_charges_e": [{"site": "Dy", "mean": 3.76, "tensor": [[3.87, 0, 0], [0, 3.87, 0], [0, 0, 3.53]]}, {"site": "O1", "mean": -2.49, "tensor": [[-2.54, 0, 0], [0, -2.54, 0], [0, 0, -2.37]]}, {"site": "O2", "mean": -2.52, "tensor": [[-2.6, 0, 0], [0, -2.6, 0], [0, 0, -2.35]]}], "infrared_active_frequencies_cm-1": [220, 242, 467, 494], "permittivity_that_each_adds": [8.33, 4.72, 1.37, 0.06], "other_optical_frequencies_cm-1": [107, 193, 484, 515], "highest_polar_longitudinal_frequency_cm-1": 631}, "measured": ["Measured on Dy2O3 (Ia-3): electronic permittivity 3.42 (optical region, evaporated thin film).", "Measured on Dy2O3 (phase not stated): electronic permittivity 3.42 (optical-region permittivity, evaporated thin film, amorphous or polycrystalline).", "Measured on Dy2O3 (Ia-3): highest zone-centre phonon 589 cm⁻¹ (powder, Raman).", "Measured on Dy2O3 (Ia-3): refractive index 1.9757 (single crystal, at 589.3 nm, small-prism refractometry).", "Measured on Dy2O3 (C, Ia-3): refractive index 1.974 (at 589 nm).", "Measured on Dy2O3 (cubic, Ia-3): refractive index 1.9757 (single crystal, at 589 nm, 298 K).", "Measured on Dy2O3 (Ia-3): static permittivity 14.", "Measured on Dy2O3 (cubic, Ia-3): static permittivity 13.1 (bulk value)."], "ground_state": {"method": "r²SCAN", "program": "our DFT code", "energy_above_hull_meV_per_atom": 44, "magnetic_order_without_4f_moments": "none"}, "notes_on_the_results": {"notes": ["Of the 14.5 that the ions add to the mean permittivity, 8.33 comes from the vibration at 220 cm⁻¹ (kinetic energy 93% O), 4.72 from that at 242 cm⁻¹ (88% O and 12% Dy) and 1.37 from that at 467 cm⁻¹ (95% O). The polar vibrations' mean frequency, weighted by what each adds and taken over inverse squares, is 236 cm⁻¹.", "The lowest optical vibration's kinetic energy is 97% Dy, and the highest one's 97% O.", "The structure's symmetry forbids piezoelectricity.", "The remaining notes are on the crystal's structure and ground state.", "The crystal lies 44 meV per atom above another structure of this formula, one from the Materials Project in space group Ia-3."]}, "run_times": {"this_property": ["Our DFT code, r²SCAN DFPT Γ-point phonons, permittivity and Born charges with their ground state (5 atoms, 196 k-points, 256-point k-mesh for the field's response in a reduced basis): 90 s on 4 vCPUs (AMD EPYC)."]}}